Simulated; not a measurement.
{"formula": "KPuIrO6", "space_group": "C2/m", "property": "relaxed structure and formation energy", "method": {"name": "r²SCAN", "program": "dft", "known_error": "On compounds of Pa to Cm in our tests, with or without rVV10, it missed over 50 measured formation enthalpies by 0.07 to 0.08 eV per atom and 147 volumes by 2.2% on average."}, "notes": ["A learned potential took the relaxation's first steps, and DFT finished it. No distortion of lower symmetry was looked for, except any that an order of spins or orbitals brings, so the crystal may be unstable against one.", "The values with spin–orbit coupling rest on a further run, with no atom moved and the spins started along c. All the others leave it out. With Pa to Cm we haven't tested the coupling's effect on the formation energy against measurement, and it can differ much between functionals and between programs.", "The hull is built from a list of measured and predicted phases of these elements, in the same method. Most of those were relaxed by a learned potential and then loosely by DFT, which in a few left the potential's cell as it was.", "In our tests the cohesive energies of 22 transition metals missed by 0.4 eV per atom on average, and a compound carries its elements' errors in proportion.", "In our tests the cohesive energies of Th to Cm missed by up to 1 eV per atom.", "The density takes Pu's mass number as 244.", "The states at the Fermi level are averaged over about 0.1 eV.", "A label such as Pu1 counts that element's sites, in the structure's order.", "Our list of phases has no other structure of this formula, so none was compared.", "A partly filled 5f shell has several states in r²SCAN, and a calculation can end in one that is up to 0.1 eV per atom above the lowest, with another gap and another ranking of the magnetic orders. An order of the 5f electrons can distort a crystal far more here than it really does: in our tests it strained a cubic one by 3.5%.", "The moments on plutonium are the spins alone, without the orbital moment, which opposes the spin and is usually as large or larger. The real moments on plutonium, and their order, may be quite different, or they may vanish.", "Plutonium has no stable isotope, so this crystal is radioactive.", "Without a U, r²SCAN can turn an insulating oxide or halide with moments into a metal.", "The magnetic orders were compared without spin–orbit coupling, which is strong on Ir, and can change which is lowest.", "r²SCAN can give a metal moments that are too large, or that the real one lacks, and can choose the wrong order."], "caution": "Some of these results are doubtful; see the notes after them.", "values": {"formation_energy_eV_per_atom": -1.827, "energy_above_hull_meV_per_atom": 104, "cohesive_energy_eV_per_atom": 4.97, "band_gap_eV": 0.0, "states_at_fermi_level_per_eV_per_atom": 0.17, "unenhanced_sommerfeld_coefficient_mJ_per_K2_per_mol_of_atoms": 0.41, "density_g_per_cm3": 6.53, "volume_Å3_per_atom": 16.15, "magnetic_order": "ferrimagnetic", "kind_of_order_is_decided_in_this_method": true, "net_moment_μB_per_formula_unit": 0.82, "formation_energy_with_spin_orbit_eV_per_atom": -1.901, "band_gap_with_spin_orbit_eV": 0.0, "states_at_fermi_level_with_spin_orbit_per_eV_per_atom": 0.16, "dimensions_of_bonding": 3, "is_polar": false, "nearest_neighbours_Å": {"Ir–O": 1.88, "Pu–O": 1.96, "K–O": 2.89}, "neighbours": {"K": "12 O at 2.89 to 3.58 Å [2 more O at 4.05 to 4.08 Å]", "Pu1": "6 O (4 at 2.00 and 2 at 2.24 Å) [PuO₆ octahedron, uneven bonds, angles 87 to 93°]", "Pu2": "6 O (2 at 1.96 and 4 at 2.05 Å) [PuO₆ octahedron, angles 86 to 94°]", "Ir": "6 O (2 at 1.88, 2 at 1.96 and 2 at 1.97 Å) [IrO₆ octahedron, angles 87 to 93°]", "O1": "2 Pu at 1.96 and 2.24 Å (136° apart) and 3 K at 3.58 Å", "O2": "2 Ir at 1.88 Å (144° apart) and 1 K at 2.89 Å", "O3 and O4": "1 Ir at 1.96 to 1.97 Å, 1 Pu at 2.00 to 2.05 Å and 2 K at 3.23 to 3.35 Å"}, "shortest_distances_of_other_pairs_Å": {"Ir–Ir": 3.58, "Pu–Ir": 3.7, "Pu–Pu": 3.89, "K–Ir": 3.9}, "lowest_mixture_of_other_formulas": [{"formula": "K2Pu2O7", "space_group": "P-1", "share_of_atoms": 0.611, "formation_energy_eV_per_atom": -2.639, "structure_is_by_analogy": true}, {"formula": "IrO2", "space_group": "P4_2/mnm", "share_of_atoms": 0.333, "formation_energy_eV_per_atom": -0.949, "structure_is_from": "the Materials Project"}, {"formula": "O2", "space_group": "C2/m", "share_of_atoms": 0.056, "formation_energy_eV_per_atom": -0.028, "structure_is_from": "the Materials Project"}], "energy_above_that_mixture_meV_per_atom": 104}, "structure": {"cell": {"a": 12.971, "b": 7.155, "c": 7.782, "beta": 126.4}, "sites": [["K", "4i", 0.4182, 0, 0.6594], ["Pu", "2a", 0, 0, 0], ["Pu", "2c", 0, 0, 0.5], ["Ir", "4e", 0.25, 0.25, 0], ["O", "4i", 0.0755, 0, 0.3441], ["O", "4i", 0.305, 0, 0.0496], ["O", "8j", 0.121, 0.2029, 0.0518], ["O", "8j", 0.1234, 0.2083, 0.693]], "relaxed_in": "r²SCAN", "before_relaxation": {"source": "a calculated one from the Alexandria database", "space_group": "Imma", "cell": {"a": 7.242, "b": 7.794, "c": 10.529}, "sites": [["K", "4e", 0, 0.25, 0.6002], ["Pu", "4a", 0, 0, 0], ["Ir", "4c", 0.25, 0.25, 0.25], ["O", "4e", 0, 0.25, 0.3124], ["O", "4e", 0, 0.25, 0.9242], ["O", "16j", 0.2005, 0.0675, 0.1236]]}}, "notes_on_the_results": {"notes": ["The crystal's relaxation began in space group Imma with 18 atoms in the primitive cell, and didn't keep that symmetry.", "Through its 6 O, each Pu shares corners with 2 Pu (Pu–O–Pu 136°) and 4 Ir. Through its 6 O, Ir shares corners with 4 Pu and 2 Ir (Ir–O–Ir 144°). That count leaves out K.", "The formation energy is relative to bcc K, distorted δ-Pu (not its usual form, antiferromagnetic in r²SCAN, unlike the real metal), fcc Ir and O₂ molecules.", "It has no gap, as the valence and conduction bands overlap, by at least 0.45 eV. r²SCAN puts the filled 5f levels of plutonium too high and the empty ones too low, which can close a gap, and then makes its magnetic order unreliable.", "With spin–orbit coupling any gap is at most 0.02 eV."]}, "run_times": {"relaxation_and_ground_state": ["The learned potential PET-OMat, first guess at the structure, which DFT may not use (18 atoms): 8 s on 4 vCPUs (Intel Xeon).", "r²SCAN single point, 2 runs (18 atoms): 42 s (5×5×5 k-mesh, light settings) and 90 s (45 k-points, spin-polarised) on 4 vCPUs (Intel Xeon).", "r²SCAN single point, 29 runs (spin-polarised): from 17 s (18 atoms, 5×5×5 k-mesh, light settings) to 9.4 min (36 atoms, 64 k-points, light settings) on 16 vCPUs (Intel Xeon), summing to 78 min.", "r²SCAN relaxation, 5 runs (18 atoms, spin-polarised): from 2.6 min (144 k-points, 5 steps) to 9.4 min (336 k-points, 6 steps) on 16 vCPUs (Intel Xeon), summing to 30 min.", "r²SCAN single point with band energies, 3 runs (18 atoms, 336 k-points, spin-polarised): from 2.2 min (bands at 15 k-points) to 3.5 min (bands at 226 k-points) on 16 vCPUs (Intel Xeon), summing to 8.1 min.", "r²SCAN single point with density of states (18 atoms, 4×4×4 k-mesh, 8×8×8 k-mesh for the density of states, spin-polarised): 82 s on 16 vCPUs (Intel Xeon).", "r²SCAN+SOC single point with density of states (18 atoms, 4×4×4 k-mesh, 8×8×8 k-mesh for the density of states): 14 min on 16 vCPUs (Intel Xeon).", "r²SCAN+SOC single point with band energies (18 atoms, 4×4×4 k-mesh, bands at 19 k-points): 5.8 min on 16 vCPUs (Intel Xeon).", "Together these used 37 vCPU-hours."]}}